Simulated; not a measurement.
{"material": "amorphous Ti₀.₈La₀.₂O₁.₉ on monolayer MoS₂", "family": "amorphous insulators on monolayer channels", "design": {"channel": "MoS2", "host": "Ti", "guest": "La", "share": 0.2, "nitrogen": 0}, "what": "one cell of amorphous Ti₀.₈La₀.₂O₁.₉", "formula": "La8Ti32O76", "method": "Quenched from the melt with the learned potential PET-MAD, which also gave the vibrations, and relaxed with its cell in r²SCAN (our DFT code). The gap with vibrations is from one snapshot, so its difference from the gap at rest is noisy. A gap is at Γ. It passes over one filled level for every 20 anions, and up to as many empty ones that are spread over fewer than ten atoms. The number of empty levels that are passed over is 2 in r²SCAN, 1 in HSE06, and in dielectric-dependent PBE0 1 at rest and 1 in the snapshot. So those four gaps may not all end on the same level. With 1 empty level passed over in each, and the same filled ones, the gaps would be 3.22, 4.38, 4.91 and 4.54 eV. Our DFT code is version 0.2.0, and VASP is version 6.6.1, in our patched build r10. PET-MAD gives forces in two ways, as the gradient of its energy and by a quicker direct prediction, which needn't agree with it. This cell was quenched with the gradient, and the glasses in the method's own check against measurements with the direct forces. The optical permittivity is from r²SCAN in VASP.", "check_against_measurements": {"summary": "This method failed its check, against 20 barriers for holes by photoemission on MoS₂ and WS₂ of one or more layers. A change of insulator was 1.31 eV off (root mean square), where 0.5 was allowed and predicting no change gives 1.28. The values were 1.0 eV off, and the worst, one each of TiO₂ and ZnO, 2.5 eV. Three changes of channel on silica were 0.95 eV off, against 0.57. Six conduction edges by internal photoemission were from 0.4 eV too low to 1.4 eV too high. These figures are from before hydrogen was tethered to the anions in the melt. The channel's gap, which the barrier for electrons subtracts, is unchecked, as are the density, the permittivity and the bonds.", "properties": {}}, "caveats": ["By our own rule, a cell is partly crystallised if its cations' strongest Bragg peak is over half a perfect crystal's. Glassy ones have 0.15 to 0.4 of it, and some lie between.", "The hybrid's gaps of these glasses can miss those of real films by about 2 eV either way. Silica's is 9.9 eV against a measured 8.9 (Afanas'ev and Stesmans, 2000)."], "quench_ps": 13.8, "partly_crystallised": false, "density_g_cm3": 4.06, "optical_permittivity_zz": 4.468, "gap_ev": {"r2scan": 3.234, "hse06": 4.382, "dielectric_dependent_pbe0": 4.907, "dielectric_dependent_pbe0_with_vibrations": 4.537}, "cations": {"La": {"anions_around": 7.375, "median_bond_angstrom": 2.514}, "Ti": {"anions_around": 5.281, "median_bond_angstrom": 1.919}}, "largest_force_left_ev_angstrom": 0.051, "structure_from_learned_potential": {"lattice_angstrom": [[11.672, 0.0, 0.0], [0.0, 11.672, 0.0], [0.0, 0.0, 11.672]], "sites_fractional": [["O", 0.0522, 0.7862, 0.6521], ["O", 0.8196, 0.2463, 0.4498], ["O", 0.8835, 0.8712, 0.2226], ["O", 0.5978, 0.9665, 0.8166], ["O", 0.6941, 0.4439, 0.5139], ["O", 0.9169, 0.4718, 0.9831], ["O", 0.4761, 0.7647, 0.4178], ["Ti", 0.2271, 0.06, 0.8215], ["O", 0.0586, 0.2654, 0.0748], ["O", 0.6898, 0.5822, 0.1254], ["O", 0.0506, 0.3542, 0.3231], ["O", 0.3997, 0.0716, 0.8585], ["O", 0.2503, 0.2094, 0.906], ["O", 0.106, 0.6335, 0.9469], ["Ti", 0.0981, 0.2607, 0.9254], ["O", 0.9936, 0.5842, 0.1887], ["Ti", 0.9066, 0.2373, 0.5869], ["Ti", 0.7385, 0.9025, 0.7686], ["O", 0.7365, 0.4005, 0.2827], ["O", 0.7791, 0.9541, 0.9242], ["O", 0.3591, 0.5035, 0.3003], ["Ti", 0.8532, 0.0251, 0.2148], ["Ti", 0.2524, 0.0449, 0.3974], ["Ti", 0.3448, 0.1297, 0.1613], ["Ti", 0.3164, 0.4418, 0.1707], ["O", 0.2788, 0.8791, 0.3292], ["Ti", 0.4496, 0.4921, 0.9393], ["O", 0.6088, 0.2054, 0.3094], ["O", 0.9191, 0.402, 0.5629], ["La", 0.6597, 0.1249, 0.9709], ["Ti", 0.809, 0.4081, 0.4244], ["Ti", 0.1446, 0.669, 0.6022], ["O", 0.5787, 0.5703, 0.3673], ["O", 0.8429, 0.1712, 0.9095], ["O", 0.7296, 0.3245, 0.0298], ["O", 0.1844, 0.1081, 0.2541], ["La", 0.4385, 0.9066, 0.9775], ["O", 0.7873, 0.2171, 0.6741], ["O", 0.5423, 0.881, 0.1856], ["O", 0.5257, 0.4054, 0.1743], ["Ti", 0.0756, 0.2229, 0.2263], ["O", 0.1129, 0.3032, 0.6183], ["La", 0.6193, 0.6528, 0.5318], ["O", 0.2446, 0.7296, 0.513], ["O", 0.0882, 0.5537, 0.4849], ["La", 0.5021, 0.0315, 0.6513], ["O", 0.1554, 0.4285, 0.9302], ["O", 0.9819, 0.1067, 0.5718], ["O", 0.7394, 0.7501, 0.7714], ["Ti", 0.2617, 0.2592, 0.5946], ["Ti", 0.176, 0.5458, 0.8274], ["Ti", 0.9645, 0.8508, 0.0699], ["La", 0.5163, 0.3821, 0.3813], ["O", 0.3804, 0.547, 0.0683], ["O", 0.8066, 0.0367, 0.3747], ["O", 0.7261, 0.7704, 0.4064], ["O", 0.9004, 0.5333, 0.3734], ["Ti", 0.3859, 0.7179, 0.7407], ["O", 0.3608, 0.3797, 0.5299], ["O", 0.2831, 0.9994, 0.0873], ["Ti", 0.1198, 0.8412, 0.7989], ["Ti", 0.2398, 0.8724, 0.1755], ["O", 0.3704, 0.993, 0.4949], ["O", 0.1625, 0.4782, 0.1683], ["O", 0.9483, 0.1517, 0.2471], ["O", 0.7074, 0.0511, 0.1622], ["Ti", 0.0488, 0.506, 0.3203], ["La", 0.4829, 0.6691, 0.2294], ["O", 0.219, 0.7096, 0.7585], ["O", 0.3397, 0.7779, 0.1162], ["O", 0.6878, 0.9282, 0.6068], ["O", 0.4507, 0.3323, 0.9467], ["O", 0.6055, 0.0022, 0.4015], ["Ti", 0.3911, 0.4668, 0.6582], ["O", 0.2952, 0.1306, 0.6858], ["La", 0.7675, 0.6168, 0.9144], ["O", 0.1331, 0.9737, 0.4717], ["Ti", 0.0231, 0.9571, 0.5794], ["O", 0.4909, 0.0968, 0.096], ["O", 0.4641, 0.7476, 0.8621], ["Ti", 0.6712, 0.4242, 0.1411], ["O", 0.5611, 0.2121, 0.7788], ["O", 0.869, 0.7292, 0.0461], ["O", 0.3508, 0.5439, 0.8219], ["O", 0.8877, 0.9757, 0.7428], ["O", 0.4431, 0.6173, 0.6287], ["Ti", 0.6808, 0.147, 0.4231], ["O", 0.0984, 0.8185, 0.1399], ["O", 0.9882, 0.3137, 0.8293], ["Ti", 0.3594, 0.8354, 0.4765], ["O", 0.9053, 0.8815, 0.5107], ["Ti", 0.7601, 0.9089, 0.4649], ["O", 0.2558, 0.1892, 0.4589], ["O", 0.542, 0.4236, 0.6811], ["O", 0.0113, 0.8693, 0.9074], ["O", 0.4108, 0.84, 0.6436], ["O", 0.2492, 0.9077, 0.8719], ["Ti", 0.559, 0.0196, 0.2412], ["Ti", 0.6461, 0.3049, 0.6868], ["Ti", 0.9169, 0.0268, 0.8888], ["Ti", 0.0597, 0.4518, 0.6108], ["O", 0.7513, 0.3934, 0.8015], ["La", 0.8187, 0.6777, 0.2443], ["O", 0.2197, 0.518, 0.6562], ["O", 0.3334, 0.3344, 0.7365], ["O", 0.936, 0.0091, 0.0668], ["O", 0.3105, 0.2828, 0.1693], ["O", 0.1289, 0.974, 0.7141], ["O", 0.5879, 0.5388, 0.9271], ["Ti", 0.3976, 0.2354, 0.8405], ["Ti", 0.8466, 0.3371, 0.9055], ["O", 0.0361, 0.5464, 0.7345], ["O", 0.0759, 0.1029, 0.8813], ["Ti", 0.0554, 0.5252, 0.0452], ["O", 0.4035, 0.0759, 0.292], ["O", 0.5976, 0.2129, 0.5488]]}, "structure_after_r2scan": {"lattice_angstrom": [[11.79, 0.065, 0.038], [0.065, 12.003, -0.296], [0.038, -0.296, 11.161]], "sites_fractional": [["O", 0.0537, 0.782, 0.6402], ["O", 0.8128, 0.2528, 0.4805], ["O", 0.8839, 0.8769, 0.2195], ["O", 0.6004, 0.972, 0.8151], ["O", 0.6747, 0.426, 0.5492], ["O", 0.9171, 0.4559, 0.9774], ["O", 0.4644, 0.7664, 0.3815], ["Ti", 0.2333, 0.0592, 0.8151], ["O", 0.0539, 0.2688, 0.0648], ["O", 0.7231, 0.5679, 0.1314], ["O", 0.0399, 0.3456, 0.333], ["O", 0.3972, 0.0718, 0.8568], ["O", 0.2449, 0.205, 0.9147], ["O", 0.1124, 0.6167, 0.9659], ["Ti", 0.0935, 0.2555, 0.9104], ["O", 0.9951, 0.5733, 0.1928], ["Ti", 0.9029, 0.2529, 0.6361], ["Ti", 0.7415, 0.9005, 0.7689], ["O", 0.7343, 0.3833, 0.3033], ["O", 0.7825, 0.9591, 0.925], ["O", 0.3647, 0.5027, 0.2978], ["Ti", 0.8536, 0.0273, 0.2097], ["Ti", 0.2422, 0.0459, 0.3991], ["Ti", 0.3449, 0.1254, 0.1646], ["Ti", 0.3118, 0.4293, 0.1705], ["O", 0.2612, 0.8839, 0.3246], ["Ti", 0.46, 0.4836, 0.9277], ["O", 0.6033, 0.2043, 0.3063], ["O", 0.919, 0.4063, 0.5814], ["La", 0.6604, 0.1277, 0.9626], ["Ti", 0.7993, 0.4043, 0.4537], ["Ti", 0.1458, 0.6661, 0.5993], ["O", 0.5893, 0.5747, 0.3699], ["O", 0.8547, 0.1677, 0.9191], ["O", 0.7288, 0.3203, 0.0213], ["O", 0.1828, 0.1212, 0.2479], ["La", 0.4467, 0.9087, 0.9709], ["O", 0.7711, 0.2388, 0.7202], ["O", 0.5481, 0.8903, 0.1691], ["O", 0.547, 0.4244, 0.1704], ["Ti", 0.0672, 0.223, 0.2231], ["O", 0.1239, 0.3096, 0.6118], ["La", 0.599, 0.6966, 0.5244], ["O", 0.2519, 0.7236, 0.5119], ["O", 0.0884, 0.549, 0.4819], ["La", 0.5067, 0.0339, 0.6398], ["O", 0.1467, 0.4172, 0.9108], ["O", 0.9638, 0.122, 0.598], ["O", 0.7337, 0.7528, 0.7708], ["Ti", 0.2704, 0.262, 0.5959], ["Ti", 0.1818, 0.5447, 0.8334], ["Ti", 0.9687, 0.8447, 0.0646], ["La", 0.5203, 0.3892, 0.3789], ["O", 0.3675, 0.523, 0.0597], ["O", 0.8083, 0.049, 0.3757], ["O", 0.7195, 0.7875, 0.3902], ["O", 0.8882, 0.5249, 0.3843], ["Ti", 0.3837, 0.719, 0.7244], ["O", 0.3813, 0.37, 0.5385], ["O", 0.2868, 0.989, 0.0876], ["Ti", 0.1251, 0.8446, 0.7867], ["Ti", 0.244, 0.8611, 0.1614], ["O", 0.3512, 0.9839, 0.503], ["O", 0.1572, 0.4519, 0.1707], ["O", 0.9402, 0.157, 0.2401], ["O", 0.7108, 0.0519, 0.1565], ["Ti", 0.0322, 0.4935, 0.3274], ["La", 0.4932, 0.6392, 0.1992], ["O", 0.2177, 0.7095, 0.7575], ["O", 0.3505, 0.7701, 0.1057], ["O", 0.6881, 0.9221, 0.6032], ["O", 0.453, 0.3285, 0.9574], ["O", 0.6075, 0.0133, 0.4094], ["Ti", 0.3882, 0.4675, 0.6695], ["O", 0.297, 0.1363, 0.6847], ["La", 0.7618, 0.6128, 0.9105], ["O", 0.1119, 0.0039, 0.4659], ["Ti", 0.0073, 0.9749, 0.5857], ["O", 0.4922, 0.0943, 0.0924], ["O", 0.4675, 0.7511, 0.8433], ["Ti", 0.6934, 0.4202, 0.1502], ["O", 0.5488, 0.2121, 0.775], ["O", 0.8745, 0.7257, 0.0404], ["O", 0.3477, 0.5522, 0.8294], ["O", 0.8919, 0.9676, 0.7363], ["O", 0.4489, 0.6028, 0.6251], ["Ti", 0.6823, 0.1562, 0.4227], ["O", 0.1006, 0.8095, 0.1319], ["O", 0.9756, 0.3007, 0.7956], ["Ti", 0.3504, 0.832, 0.458], ["O", 0.9054, 0.8907, 0.5011], ["Ti", 0.7606, 0.9203, 0.4556], ["O", 0.2713, 0.1888, 0.454], ["O", 0.5262, 0.4297, 0.7503], ["O", 0.0174, 0.8653, 0.8998], ["O", 0.4349, 0.8241, 0.6191], ["O", 0.2566, 0.9096, 0.8574], ["Ti", 0.5588, 0.0231, 0.2352], ["Ti", 0.6336, 0.3208, 0.6895], ["Ti", 0.9209, 0.0301, 0.8953], ["Ti", 0.0656, 0.4511, 0.6108], ["O", 0.7474, 0.4271, 0.8101], ["La", 0.8333, 0.6841, 0.25], ["O", 0.2264, 0.5143, 0.6521], ["O", 0.3263, 0.338, 0.7496], ["O", 0.9497, 0.0043, 0.0642], ["O", 0.3386, 0.279, 0.1861], ["O", 0.1349, 0.9715, 0.6991], ["O", 0.571, 0.5726, 0.9654], ["Ti", 0.3959, 0.235, 0.8449], ["Ti", 0.8383, 0.338, 0.8927], ["O", 0.0448, 0.5548, 0.7346], ["O", 0.0755, 0.1027, 0.8683], ["Ti", 0.0561, 0.5034, 0.0469], ["O", 0.4021, 0.0664, 0.2928], ["O", 0.5966, 0.2175, 0.5547]]}, "run_times": ["r²SCAN and HSE06 on the channel in our DFT code, 2 runs (3 to 12 atoms): 8 to 30 s each on 16 vCPUs (AMD EPYC, Intel Xeon).", "melt and quench of the film with PET-MAD, 16 runs (128 atoms): 2,041 to 2,748 s each on 4 vCPUs (AMD EPYC).", "relaxation of the sheet on the film with PET-MAD and D3, 16 runs (164 atoms): 357 to 690 s each on 4 vCPUs (AMD EPYC).", "r²SCAN+rVV10 relaxation of the stack in our DFT code, 15 runs (164 atoms): 71 to 168 s each on 16 vCPUs (AMD EPYC, Intel Xeon).", "melt, quench and vibrations of the glass with PET-MAD, on its energy's gradient, 6 runs (116 atoms): 4,289 to 5,906 s each on 4 vCPUs (AMD EPYC).", "r²SCAN relaxation of the glass in our DFT code, 6 runs (116 atoms): 348 to 1,208 s each on 16 vCPUs (AMD EPYC, Intel Xeon).", "levels of the glass in our DFT code, once with HSE06 and twice with dielectric-dependent PBE0, 6 runs (116 atoms): 371 to 544 s each on 16 vCPUs (AMD EPYC).", "r²SCAN+rVV10 relaxation of the stack in our DFT code, with no result as it stopped with an error, 2 runs: 251 to 254 s each on 16 vCPUs (AMD EPYC)."]}